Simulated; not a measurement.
{"formula": "Er3Al5O12", "space_group": "Ia-3d", "property": "relaxed structure and ground state", "method": {"name": "MS2", "program": "VASP 6.6.1", "in_general": "The crystal is relaxed with density functional theory in VASP, a plane-wave PAW code, using MS2, a meta-GGA functional, with spin. DFT starts from a learned potential's guess (PET-MAD or PET-OMat) where that lies near the starting structure, and from the starting structure too where the guess goes far. A few collinear magnetic orders are tried wherever a moment survives, and the relaxation keeps the starting symmetry unless such an order lowers it. All this is at 0 K, for perfectly ordered crystals, without zero-point energy, spin–orbit coupling, a Hubbard U or long-range dispersion forces. VASP gives the energies, forces and stresses, and our own optimiser moves the atoms and the cell, with the stress corrected for the finite cutoff. In our tests, runs on one structure settled in states up to 0.17 eV per atom apart, and volumes were up to 8% too small.", "caveats": ["Holding 4f in the core can leave false steps in formation energy against La and Lu, which keep it in the valence. We haven't measured them in MS2. A frozen 4f shell overstates the lanthanides' contraction. In our r²SCAN tests against measured cells, insulators' volumes were typically 2% too large with Pr or Nd and 1 to 2% too small with Dy to Tm, against 0.5% too large with Y, La or Lu.", "Our PAW files hold the 4f electrons of Er in the core, as those of a trivalent ion, so its 4f moments and levels are left out unless a method treats that shell by name."]}, "notes": ["Er is calculated as trivalent, with its 4f electrons held in the core, so their moment and levels are left out.", "Holding 4f in the core can leave false steps in formation energy against La and Lu, which keep it in the valence. We haven't measured them in MS2. A frozen 4f shell overstates the lanthanides' contraction. In our r²SCAN tests against measured cells, insulators' volumes were typically 2% too large with Pr or Nd and 1 to 2% too small with Dy to Tm, against 0.5% too large with Y, La or Lu."], "structure": {"cell": {"a": 11.912}, "sites": [["Er", "24c", 0.125, 0, 0.25], ["Al", "16a", 0, 0, 0], ["Al", "24d", 0.375, 0, 0.25], ["O", "96h", 0.0297, 0.0516, 0.6493]], "relaxed_in": "MS2", "starting_structure": "a measured one from the Crystallography Open Database", "before_relaxation": {"space_group": "Ia-3d", "cell": {"a": 11.983}, "sites": [["Er", "24c", 0.125, 0, 0.25], ["Al", "16a", 0, 0, 0], ["Al", "24d", 0.375, 0, 0.25], ["O", "96h", 0.0303, 0.051, 0.649]]}}, "values": {"volume_Å3_per_atom": 10.56, "density_g_per_cm3": 6.51, "formation_energy_eV_per_atom": -3.402, "band_gap_eV": 4.96, "least_direct_gap_eV": 4.96, "magnetic_order_without_4f_moments": "none"}, "measured": ["Measured at 295 K: a = 11.983 Å (Dobrzycki et al., Inorganic Chemistry, 2004; COD 4312132). The relaxed volume is 1.8% smaller. In the measured cell, the relaxed fractional coordinates put every atom within 0.02 Å of its measured place."], "notes_on_the_results": {"notes": ["Relaxed Er₃Al₅O₁₂: space group Ia-3d, 80 atoms in the primitive cell, 10.56 Å³ per atom, 6.51 g/cm³", "Neighbours: Er has 8 O (4 at 2.28 and 4 at 2.41 Å). Al1 has 6 O at 1.91 Å [AlO₆ octahedron, angles 86 to 94°]. Al2 has 4 O at 1.76 Å [AlO₄ tetrahedron, angles 100 to 115°]. O has 2 Al at 1.76 and 1.91 Å (130° apart) and 2 Er at 2.28 and 2.41 Å. The shortest Er–Al distance is 2.98 Å, Al–Al 3.33 Å and Er–Er 3.65 Å.", "Formation energy: −3.402 eV per atom, from hcp Er (space group P6_3/mmc), fcc Al (space group Fm-3m) and O₂ molecules.", "Magnetism: no moments survive from a start with parallel spins. Er's 4f moment is left out, since its 4f electrons are held in the core.", "Band gap (MS2): 4.96 eV, direct, at Γ."]}, "run_times": {"this_calculation": ["The learned potential PET-OMat, first guess at the structure, which DFT may not use (80 atoms): 11 s on 4 vCPUs (Intel Xeon).", "VASP, MS2 single point (80 atoms, 2×2×2 k-mesh, spin-polarised, light settings): 51 min on 4 vCPUs (AMD EPYC).", "VASP, MS2 single point (80 atoms, 3×3×3 k-mesh): 9.1 min on 16 vCPUs (Intel Xeon).", "The learned potential PET-OMat, finite-difference Hessian to precondition DFT's relaxation (80 atoms): 11 s on 4 vCPUs (AMD EPYC).", "VASP, MS2 relaxation (80 atoms, 2×2×2 k-mesh, 3 steps): 16 min on 16 vCPUs (Intel Xeon).", "VASP, MS2 single point with band energies (80 atoms, 3×3×3 k-mesh, bands at 10 k-points): 23 min on 16 vCPUs (Intel Xeon).", "Together these used 16 vCPU-hours."]}}